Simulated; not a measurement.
{"material": "AlN with Sc on 16.7% of the cation sites, with the dopants confined to every second basal plane, stress-free", "series": ["AlN with 8 Sc on cation sites, in a cell of 48 formula units, stress-free: the dopants' arrangement changes", "AlN with 8 X on cation sites, in a cell of 48 formula units, with the dopants confined to every second basal plane, stress-free: the element X changes", "AlN with n Sc on cation sites, in a cell of 48 formula units, with the dopants confined to every second basal plane, stress-free: the number n changes"], "method": "Plane-wave PAW DFT in our DFT code, with static nuclei, in a neutral periodic cell of 48 formula units, Al40Sc8N48. Structures were searched with the learned potential PET-MAD, which also proposed the steps, and relaxed on r²SCAN+rVV10's forces at the k-point (¼, ¼, ¼). Values in r²SCAN, PBEsol and LDA are each relaxed again in that functional, on its own lattice, and HSE06's are single points on the r²SCAN+rVV10 structures. Energies, gaps and charges are taken on four k-points that include Γ, after a search for lower electronic states, which also tries spin in the main method, and in the others if the gap is narrow. A gap is between the last filled and the first empty level there, a defect's included. The smooth cutoff is centred at 570 eV, or 510 eV in HSE06. The cell's size and c/a are free, and it keeps its hexagonal shape. Coordinations are Hoppe's effective ones, with their weighted bond lengths. The dopants' and vacancies' sites aren't searched again in the reversed state, so it can differ in energy. Uniform reversal is a climbing elastic band on which the columns of atoms along c are held in step. The atoms are otherwise free. A barrier is its top over the starting state. That top wasn't tested for a second unstable direction, so a lower way may lie beside it. The polarisation is half the charge that a reversal moves along c, by Berry phases. Those phases, and the images' and the reversed state's energies, are at (¼, ¼, ¼). The steepest slope is the field along c at which the band's own path would run downhill throughout. Nothing is relaxed in a field, so it only estimates the intrinsic coercive field. Real films switch by nuclei and moving walls, at lower fields. The free path holds no atoms, and its barrier depends on the cell's size. It was searched with PET-MAD, on which its way between the saddles rests. The other methods have only the saddle that is highest in the main one.", "known_errors": ["The checks against measurements give mean differences, for r²SCAN+rVV10 unless another method is named. Our marks were set beforehand. A value's is in brackets, and changes between compositions or stresses have to be within 50% of their size, with 80% going the right way.", "The polarisation, against the remanent one of AlScN, AlBN, AlYN, AlGdN, GaScN and ZnMgO films: 7% off on 15 values (mark 10%); the changes are 37% off; 6 of 6 go the right way. This met our marks.", "The steepest slope of a uniform reversal's energy against its polarisation, in stress-free cells, against alloy films' coercive fields: 4.0 times as large on 9 values (mark 50%). This missed our marks. In clamped AlScN it's 6 times. Films switch by nuclei and moving walls.", "That slope's relative changes, against those of coercive fields: the changes are 39% off; 12 of 14 go the right way. This met our marks.", "Barriers have no measured values. Other dopants weren't checked, nor the effects of vacancies.", "VASP's r²SCAN+rVV10 differs by 1% on 6 barriers (of 228 meV per formula unit on average).", "In undoped crystals, on 24 barriers (of 409 meV per formula unit on average), the differences from the RPA are 3% for r²SCAN+rVV10, 4% for r²SCAN, 8% for PBEsol, 4% for LDA and 2% for HSE06.", "The free path is searched twice, the second time harder, and the lower sound one is kept. ", "Our DFT code warns that the Berry phases' mesh is coarse, but 2×2×4 k-points changed 7 polarisations by 0.2% at most.", "Another quasi-random arrangement of the dopants changed 12 uniform barriers by 4% on average, and 19 meV per formula unit at most."], "starting_state": {"r²SCAN+rVV10": {"a_A": 3.177, "c_A": 5.015, "c_over_a": 1.578, "mean_u": 0.3858, "least_and_most_buckling_of_a_column_A": [0.36, 0.64], "volume_per_cation_site_A3": 21.92, "by_element": {"Al": {"coordination": 4.0, "bond_A": 1.901, "bader_charge_e": 2.5}, "Sc": {"coordination": 4.0, "bond_A": 2.05, "bader_charge_e": 1.88}, "N": {"coordination": 3.9, "bond_A": 1.917, "bader_charge_e": -2.39}}}, "gap_eV": {"r²SCAN+rVV10": 4.15, "HSE06": 5.01}}, "uniform_reversal": {"by the layered hexagonal structure": {"motion": "Each buckled layer flattens, and buckles the other way.", "barrier_meV_per_formula_unit": {"r²SCAN+rVV10": 158.1, "r²SCAN": 167.5, "PBEsol": 124.0, "LDA": 120.1, "HSE06": 154.5}, "polarisation_uC_per_cm2": {"r²SCAN+rVV10": 124.4, "r²SCAN": 124.4, "PBEsol": 123.3, "LDA": 125.0}, "steepest_slope_as_a_field_there_and_back_MV_per_cm": {"r²SCAN+rVV10": [23.0, 23.0], "r²SCAN": [24.3, 24.1], "PBEsol": [18.9, 19.0], "LDA": [18.9, 18.9]}, "reversed_state's_energy_meV_per_formula_unit": {"r²SCAN+rVV10": 0.0, "r²SCAN": 0.0, "PBEsol": 0.0, "LDA": -0.1}, "r²SCAN+rVV10": {"anions'_mean_travel_against_the_cations_A": 1.145, "effective_charge_of_an_anion_over_that_travel_e": -2.97, "images": {"charge_switched_uC_per_cm2": [0.0, 7.7, 18.2, 34.3, 57.2, 88.1, 126.1, 160.6, 191.2, 214.1, 230.2, 241.1, 248.8], "energy_meV_per_formula_unit": [0.0, 12.4, 44.1, 92.2, 138.6, 157.7, 151.4, 157.8, 139.2, 93.5, 45.4, 12.4, 0.0], "largest_force_left_eV_per_A": 0.06}}, "top": {"r²SCAN+rVV10": {"a_A": 3.335, "c_A": 4.32, "c_over_a": 1.295, "mean_u": 0.5305, "least_and_most_buckling_of_a_column_A": [-0.15, -0.08], "volume_per_cation_site_A3": 20.81, "by_element": {"Al": {"coordination": 4.3, "bond_A": 1.943, "bader_charge_e": 2.52}, "Sc": {"coordination": 4.7, "bond_A": 2.072, "bader_charge_e": 1.88}, "N": {"coordination": 4.3, "bond_A": 1.96, "bader_charge_e": -2.41}}}, "gap_eV": {"r²SCAN+rVV10": 3.01, "HSE06": 3.84}}}}, "lowest_free_path_found": {"search": "PET-MAD relaxed 10 paths, towards 1 reversed state. The one that was kept, by its r²SCAN+rVV10 top, began as the route by the layered hexagonal structure, taken by single columns. It has 20 high summits in PET-MAD, of which r²SCAN+rVV10 refined 1.", "barrier_meV_per_formula_unit": {"r²SCAN+rVV10": 81.3, "r²SCAN": 77.9, "PBEsol": 78.5, "LDA": 82.0, "HSE06": 77.3}, "r²SCAN+rVV10": {"barrier_eV_per_cell": 3.9, "barrier_over_the_lowest_uniform_one": 0.51, "columns_at_the_top": {"under a fifth of the way": 13, "on their way": 1, "over four fifths of the way": 10}}, "top": {"r²SCAN+rVV10": {"a_A": 3.186, "c_A": 5.08, "c_over_a": 1.595, "mean_u": 0.4868, "least_and_most_buckling_of_a_column_A": [-0.66, 0.67], "volume_per_cation_site_A3": 22.33, "by_element": {"Al": {"coordination": 3.9, "bond_A": 1.895, "bader_charge_e": 2.5}, "Sc": {"coordination": 3.9, "bond_A": 2.05, "bader_charge_e": 1.88}, "N": {"coordination": 3.8, "bond_A": 1.912, "bader_charge_e": -2.39}}}, "gap_eV": {"r²SCAN+rVV10": 3.66, "HSE06": 4.46}}}, "changes": {"from": "AlN with Sc on 16.7% of the cation sites, stress-free", "the barrier to uniform reversal by the layered hexagonal structure, in meV per formula unit": {"r²SCAN+rVV10": 8.7, "r²SCAN": 8.8, "PBEsol": 8.0, "LDA": 8.4, "HSE06": 7.6, "methods_agree_on_the_sign": "yes"}, "the barrier on the lowest free path found, in meV per formula unit": {"r²SCAN+rVV10": 4.5, "r²SCAN": 3.9, "PBEsol": 4.7, "LDA": 5.6, "HSE06": 3.6, "methods_agree_on_the_sign": "yes"}, "the polarisation that reverses by the layered hexagonal structure, in μC/cm²": {"r²SCAN+rVV10": 1.0, "r²SCAN": 0.9, "PBEsol": 1.0, "LDA": 1.2, "methods_agree_on_the_sign": "yes"}}, "r²SCAN+rVV10_structure_at_the_top_by_the_layered_hexagonal_structure": {"cell_A": [[10.006, 0.0, 0.0], [0.0, 11.554, 0.0], [0.0, 0.0, 8.641]], "fractional_positions": {"Al": "0.9982 0.0100 0.9629; 0.1612 0.2531 0.9625; 0.9985 0.1701 0.2157; 0.1638 0.4160 0.2109; 0.9954 0.0063 0.4640; 0.1605 0.2526 0.4647; 0.9982 0.1691 0.7114; 0.1621 0.4158 0.7162; 0.9977 0.4932 0.9641; 0.9971 0.6602 0.2177; 0.1616 0.9212 0.2134; 0.9927 0.4941 0.4629; 0.9958 0.6612 0.7087; 0.1610 0.9207 0.7129; 0.3298 0.1728 0.2170; 0.5028 0.4195 0.2142; 0.5042 0.2522 0.4611; 0.3319 0.1728 0.7100; 0.5049 0.4176 0.7123; 0.3333 0.4983 0.9610; 0.5023 0.7416 0.9628; 0.3370 0.6650 0.2108; 0.5028 0.9111 0.2161; 0.5074 0.7473 0.4644; 0.3374 0.6661 0.7158; 0.5048 0.9125 0.7109; 0.8362 0.2528 0.9618; 0.6704 0.1681 0.2207; 0.8324 0.4145 0.2132; 0.6705 0.9985 0.4607; 0.8330 0.2512 0.4655; 0.6685 0.1666 0.7066; 0.8319 0.4158 0.7138; 0.6682 0.4998 0.9640; 0.6658 0.6635 0.2165; 0.8377 0.9181 0.2207; 0.6720 0.4988 0.4630; 0.8306 0.7484 0.4610; 0.6674 0.6643 0.7101; 0.8359 0.9172 0.7062", "Sc": "0.1648 0.7481 0.9657; 0.1638 0.7501 0.4657; 0.3329 0.0013 0.9657; 0.5018 0.2546 0.9678; 0.3368 0.0036 0.4660; 0.3333 0.4958 0.4685; 0.6709 0.0001 0.9681; 0.8329 0.7489 0.9679", "N": "0.9994 0.0057 0.2322; 0.1630 0.2522 0.2312; 0.9971 0.1693 0.4800; 0.1517 0.4130 0.4828; 0.9967 0.0044 0.7271; 0.1641 0.2503 0.7279; 0.9986 0.1727 0.9789; 0.1651 0.4164 0.9765; 0.9979 0.4952 0.2288; 0.1666 0.7501 0.2259; 0.9868 0.6564 0.4762; 0.1542 0.9258 0.4812; 0.9968 0.4976 0.7303; 0.1637 0.7494 0.7252; 0.9983 0.6507 0.9840; 0.1529 0.9250 0.9791; 0.3345 0.0012 0.2269; 0.5012 0.2519 0.2339; 0.3322 0.1832 0.4774; 0.5149 0.4133 0.4797; 0.3358 0.0018 0.7241; 0.5025 0.2502 0.7216; 0.3210 0.1765 0.9830; 0.5016 0.4286 0.9801; 0.3316 0.4982 0.2232; 0.5013 0.7460 0.2315; 0.3456 0.6711 0.4833; 0.5141 0.9092 0.4783; 0.3331 0.4971 0.7322; 0.5036 0.7476 0.7280; 0.3427 0.6597 0.9767; 0.5017 0.9008 0.9822; 0.6676 0.9996 0.2345; 0.8344 0.2513 0.2336; 0.6680 0.1650 0.4748; 0.8312 0.4143 0.4807; 0.6693 0.0001 0.7208; 0.8322 0.2504 0.7255; 0.6796 0.1735 0.9853; 0.8320 0.4150 0.9782; 0.6695 0.4988 0.2296; 0.8326 0.7496 0.2346; 0.6688 0.6631 0.4775; 0.8358 0.9162 0.4745; 0.6689 0.5002 0.7293; 0.8331 0.7506 0.7206; 0.6592 0.6590 0.9819; 0.8476 0.9227 0.9854"}}, "run_times": ["one route's r²SCAN+rVV10 relaxations and elastic bands in our DFT code, with starts and steps from PET-MAD (96 atoms): 409 s on 8 vCPUs (AMD EPYC).", "a search for paths with PET-MAD, and its r²SCAN+rVV10 saddles in our DFT code, 2 runs (96 atoms): 5,105 to 15,360 s each on 8 vCPUs (Intel Xeon).", "r²SCAN+rVV10 single points in our DFT code, with a search for lower electronic states and Bader charges (96 atoms): 716 s on 8 vCPUs (Intel Xeon).", "the phases, bands and saddle relaxed again in r²SCAN, in our DFT code, with steps from PET-MAD (96 atoms): 825 s on 8 vCPUs (Intel Xeon).", "r²SCAN single points in our DFT code, with a search for lower electronic states (96 atoms): 388 s on 8 vCPUs (Intel Xeon).", "the phases, bands and saddle relaxed again in PBEsol, in our DFT code, with steps from PET-MAD (96 atoms): 247 s on 8 vCPUs (AMD EPYC).", "PBEsol single points in our DFT code, with a search for lower electronic states (96 atoms): 67 s on 8 vCPUs (AMD EPYC).", "the phases, bands and saddle relaxed again in LDA, in our DFT code, with steps from PET-MAD (96 atoms): 355 s on 8 vCPUs (Intel Xeon).", "LDA single points in our DFT code, with a search for lower electronic states (96 atoms): 100 s on 8 vCPUs (Intel Xeon).", "HSE06 single points in our DFT code, with a search for lower electronic states (96 atoms): 1,148 s on 16 vCPUs (Intel Xeon).", "r²SCAN+rVV10 single points in our DFT code, with a search for lower electronic states and Berry phases (96 atoms): 791 s on 8 vCPUs (Intel Xeon).", "r²SCAN single points in our DFT code, with a search for lower electronic states and Berry phases (96 atoms): 321 s on 8 vCPUs (AMD EPYC).", "PBEsol single points in our DFT code, with a search for lower electronic states and Berry phases (96 atoms): 105 s on 8 vCPUs (Intel Xeon).", "LDA single points in our DFT code, with a search for lower electronic states and Berry phases (96 atoms): 114 s on 8 vCPUs (Intel Xeon)."]}